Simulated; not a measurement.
{"formula": "LiTl2AgSe2", "space_group": "Ibam", "property": "relaxed structure and formation energy", "method": {"name": "r²SCAN+rVV10", "program": "our DFT code"}, "notes": ["A learned potential took the relaxation's first steps, and DFT finished it. No distortion of lower symmetry was looked for, except any that an order of spins or orbitals brings, so the crystal may be unstable against one.", "The values with spin–orbit coupling rest on a further run, with no atom moved. All the others leave it out. In our tests on six compounds, our DFT code and VASP differed by 0.01 eV per atom on average in the coupling's effect on the formation energy.", "The hull is built from a list of measured and predicted phases of these elements, in the same method. Most of those were relaxed by a learned potential and then loosely by DFT, which in a few left the potential's cell as it was.", "In our tests the cohesive energies of 22 transition metals missed by 0.4 eV per atom on average, and a compound carries its elements' errors in proportion.", "Without spin–orbit coupling, which lowers free atoms of Tl, Pb, Bi and Po, the cohesive energy is too high.", "The formation energy is relative to bcc Li, hcp Tl, fcc Ag and trigonal Se.", "Our list of phases has no other structure of this formula, so none was compared.", "r²SCAN+rVV10 puts Cu's and Ag's filled d levels too high, so such a compound's gap is typically 0.6 to 1.1 eV too narrow, and can close.", "With spin–orbit coupling a gap in r²SCAN+rVV10 is usually too narrow, so it needn't be nearer the real one than the gap without."], "structure": {"cell": {"a": 6.045, "b": 16.041, "c": 6.005}, "sites": [["Li", "4a", 0, 0, 0.25], ["Tl", "8j", 0.2314, 0.3252, 0], ["Ag", "4b", 0.5, 0, 0.25], ["Se", "8j", 0.2268, 0.0994, 0]], "relaxed_in": "r²SCAN+rVV10", "before_relaxation": {"source": "a calculated one from the Alexandria database", "space_group": "Ibam", "cell": {"a": 6.137, "b": 16.265, "c": 6.129}, "sites": [["Li", "4a", 0, 0, 0.25], ["Tl", "8j", 0.2337, 0.3285, 0], ["Ag", "4b", 0.5, 0, 0.25], ["Se", "8j", 0.2283, 0.099, 0]]}}, "values": {"formation_energy_eV_per_atom": -0.598, "energy_above_hull_meV_per_atom": 15, "cohesive_energy_eV_per_atom": 3.08, "band_gap_eV": 0.95, "gap_is_direct": false, "least_direct_gap_eV": 1.17, "density_g_per_cm3": 7.77, "volume_Å3_per_atom": 24.26, "magnetic_order": "none", "formation_energy_with_spin_orbit_eV_per_atom": -0.555, "band_gap_with_spin_orbit_eV": 0.85, "least_direct_gap_with_spin_orbit_eV": 1.06, "dimensions_of_bonding": 3, "is_polar": false, "nearest_neighbours_Å": {"Li–Se": 2.58, "Ag–Se": 2.74, "Tl–Se": 3.23}, "neighbours": {"Li": "4 Se at 2.58 Å, 2 Li at 3.00 Å, 2 Ag at 3.02 Å and 4 Tl at 3.57 Å [LiSe₄ tetrahedron, angles 104 to 116°]", "Tl": "5 Se at 3.23 to 3.62 Å, 2 Ag at 3.48 Å and 2 Li at 3.57 Å", "Ag": "4 Se at 2.74 Å, 2 Ag at 3.00 Å, 2 Li at 3.02 Å and 4 Tl at 3.48 Å [AgSe₄ tetrahedron, angles 106 to 114°]", "Se": "2 Li at 2.58 Å, 2 Ag at 2.74 Å and 5 Tl at 3.23 to 3.62 Å"}, "shortest_distances_of_other_pairs_Å": {"Tl–Tl": 3.86}, "lowest_mixture_of_other_formulas": [{"formula": "TlAgSe", "space_group": "Pnma", "share_of_atoms": 0.5, "formation_energy_eV_per_atom": -0.304, "structure_is_from": "the Materials Project"}, {"formula": "Li2Se", "space_group": "Fm-3m", "share_of_atoms": 0.25, "formation_energy_eV_per_atom": -1.42, "structure_is_from": "the Materials Project"}, {"formula": "Tl2Se", "space_group": "P3", "share_of_atoms": 0.25, "formation_energy_eV_per_atom": -0.424, "structure_is_by_analogy": true}], "energy_above_that_mixture_meV_per_atom": 15}, "notes_on_the_results": {"notes": ["Through its 4 Se, Li shares edges with 2 Li, 4 Tl and 2 Ag, and corners with 12 Tl and 4 Ag. Through its 5 Se, Tl shares edges with 2 Li, 8 Tl and 2 Ag, and corners with 6 Li, 4 Tl (Tl–Se–Tl 135 to 136°) and 6 Ag. Through its 4 Se, Ag shares edges with 2 Li, 4 Tl and 2 Ag, and corners with 4 Li and 12 Tl.", "No moments survive from a start with parallel spins.", "The band gap is indirect, from a point near k = (0, 0.5, 0.33) to a point near k = (0.29, 0, 0). The least direct gap lies at a point near k = (0.31, 0, 0). Here k is in the reciprocal axes of the conventional cell."], "on_the_method": {"known_error": "On compounds with a large volume per atom in our tests, it missed measured formation enthalpies by 0.06 eV per atom and volumes by 1.7% on average. Its competing phases and elements may have used any of our builds. Put on one zero, their energies agreed within 0.13 meV per atom in nine of ten, but about one magnetic run in fifty ended in another state."}}, "run_times": {"relaxation_and_ground_state": ["The learned potential PET-MAD, first guess at the structure, which DFT may not use (12 atoms): 11 s on 4 vCPUs (AMD EPYC).", "Our DFT code, r²SCAN+rVV10 single point, 2 runs (12 atoms): 11 s (24 k-points) and 19 s (32 k-points, spin-polarised) on 4 vCPUs (Intel Xeon).", "Our DFT code, r²SCAN+rVV10 relaxation (12 atoms, 32 k-points, 8 steps): 34 s on 4 vCPUs (Intel Xeon).", "Our DFT code, r²SCAN+rVV10 relaxation (12 atoms, 144 k-points, 4 steps): 13 s on 16 vCPUs (Intel Xeon).", "Our DFT code, r²SCAN+rVV10 single point with band energies, 3 runs (12 atoms, 32 k-points): from 6 s (bands at 70 k-points) to 14 s (bands at 75 k-points) on 16 vCPUs, summing to 32 s.", "Our DFT code, r²SCAN+rVV10 single point with band energies (12 atoms, 32 k-points, bands at 10 k-points): 15 s on 4 vCPUs (Intel Xeon).", "Our DFT code, r²SCAN+rVV10+SOC single point with band energies, 2 runs (12 atoms, 24 k-points): 18 s (bands at 14 k-points) and 26 s (with a search for the band edges over many further k-points) on 16 vCPUs (Intel Xeon).", "Together these used 30 vCPU-minutes."]}}